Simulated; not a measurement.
{"formula": "TaPd2Ag", "space_group": "P4/mmm", "property": "electric field gradients and quadrupole couplings", "method": {"name": "r²SCAN", "program": "our DFT code", "known_error": "In our tests on 74 crystals, 83 quadrupole couplings of various elements lay typically 10% from the measured ones, and within 25% four times in five, though small ones can be far off."}, "notes": ["The gradients are for atoms at rest. Vzz is the tensor's principal value of largest size. A coupling is the size of eQVzz/h, for the isotope's tabulated quadrupole moment Q (Stone, IAEA, INDC(NDS)-0833, 2021).", "Spin–orbit coupling is left out, which can move the gradients at and beside Ta. In our tests it moved some heavy elements' by next to nothing, and Bi's in Bi₂Se₃ by over half.", "The gradient at Pd is what is left of large parts that cancel. In our repeats of gradients over 0.3 × 10²¹ V/m² that passed our other checks, our DFT code's and VASP's sizes differed by over a quarter at 3 of 36 sites of Pd and 12 of 55 of Pt."], "caution": "Some of these results are doubtful; see the notes after them.", "values": {"sites": {"Ta": {"Vzz_1e21_V_per_m2": 1.35, "asymmetry": 0.0, "isotope": "181Ta", "quadrupole_coupling_size_MHz": 103, "highest_NQR_line_MHz": 22.1}, "Pd": {"Vzz_1e21_V_per_m2": 0.21, "asymmetry": 0.0, "Vzz_axis": "along c", "isotope": "105Pd", "quadrupole_coupling_size_MHz": 3.39, "highest_NQR_line_MHz": 1.02}, "Ag": {"Vzz_1e21_V_per_m2": 1.31, "asymmetry": 0.0}}}, "structure": {"cell": {"a": 2.866, "c": 7.857}, "sites": [["Ta", "1a", 0, 0, 0], ["Pd", "2h", 0.5, 0.5, 0.2406], ["Ag", "1b", 0, 0, 0.5]], "relaxed_in": "r²SCAN", "starting_structure": "a calculated one from the Alexandria database"}, "ground_state": {"method": "r²SCAN", "program": "our DFT code", "energy_above_hull_meV_per_atom": 94, "magnetic_order": "none"}, "notes_on_the_results": {"notes": ["By Löwdin's projections, Pd's d orbitals hold 9.28 electrons, and dxy + dx²−y² − (dxz + dyz)/2 − dz² is +0.04, with z along the axis of Vzz. These counts move charge from anions to cations, so they compare only between sites with like neighbours, and to about 0.03 electron. A positive imbalance makes Vzz more positive, but uneven p orbitals, which aren't counted, often outweigh it.", "At Ta and Ag, a coarser mesh of k-points may change the gradient by up to a quarter, or by 0.04 × 10²¹ V/m² where it is small."]}, "run_times": {"this_property": ["Our DFT code, r²SCAN single point with electric field gradients (4 atoms, 15,680 k-points): 17 s on 16 vCPUs (AMD EPYC).", "Our DFT code, r²SCAN single point with electric field gradients (4 atoms, 6,174 k-points): 30 s on 4 vCPUs (AMD EPYC).", "Our DFT code, r²SCAN single point (4 atoms, 3,240 k-points): 19 s on 4 vCPUs (AMD EPYC).", "Together these used 7.8 vCPU-minutes."]}}